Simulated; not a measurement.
{"material": "amorphous Ge₂₃In₅Te₇₂", "nominal_atomic_percent": {"Ge": 23.0, "In": 5.0, "Te": 72.0}, "how_its_cells_were_made": "A learned potential (a NEP) cooled 6 melts of about 100 atoms (starting temperature 1200 K) at 0.7 K/ps, under 0.3 GPa, and another, PET-MAD, annealed them. VASP, in r²SCAN+rVV10 without spin, then relaxed each glass's atoms and volume at 0 K. The melts were cooled under a load, which was chosen to bring six trial glasses near their measured densities. So fast a quench leaves more disorder than a real glass has, and the composition may really crystallise or unmix.", "cell": "Number 6 of 6. One cell's values scatter about the glass's.", "atoms_in_the_cell": {"Ge": 23, "In": 6, "Te": 73}, "structure": {"method": "A learned potential's quench, last relaxed in r²SCAN+rVV10 by our DFT code.", "cubic_cell_side_angstrom": 15.319, "positions_angstrom": {"Ge": [[8.01, 0.21, 8.47], [1.58, 7.67, 1.44], [14.25, 4.64, 5.97], [10.82, 9.29, 9.25], [1.06, 4.49, 14.87], [5.35, 12.8, 8.54], [4.49, 10.17, 1.22], [13.02, 12.03, 4.96], [13.51, 6.07, 1.86], [13.38, 12.33, 11.76], [7.48, 5.61, 15.13], [13.74, 14.13, 8.5], [4.46, 9.49, 10.15], [3.43, 12.08, 13.37], [13.76, 8.43, 6.4], [0.58, 2.54, 7.96], [5.1, 13.49, 2.85], [6.09, 14.76, 12.23], [7.34, 2.3, 13.46], [9.52, 0.86, 4.62], [7.26, 7.16, 7.08], [6.72, 3.53, 6.03], [1.59, 4.44, 11.08]], "In": [[11.49, 4.97, 14.28], [5.51, 6.5, 3.11], [5.77, 15.01, 4.86], [11.3, 14.39, 2.06], [13.95, 5.68, 11.51], [13.19, 10.51, 0.58]], "Te": [[8.92, 7.47, 9.11], [1.59, 5.11, 2.04], [13.67, 3.81, 8.41], [13.26, 2.08, 0.48], [2.83, 3.34, 9.09], [7.75, 4.74, 12.69], [2.96, 12.31, 3.89], [0.71, 2.81, 5.37], [8.11, 1.83, 0.57], [4.6, 4.92, 5.32], [4.83, 1.55, 13.19], [6.02, 12.51, 13.58], [14.37, 6.1, 14.35], [4.9, 14.89, 0.67], [7.93, 8.24, 14.95], [2.96, 12.05, 7.86], [2.21, 14.26, 12.56], [7.98, 7.81, 3.31], [14.55, 8.61, 2.37], [11.58, 7.95, 5.02], [10.43, 13.44, 14.93], [6.0, 2.03, 8.06], [2.47, 10.32, 11.62], [14.55, 11.86, 9.47], [1.2, 0.67, 2.29], [6.61, 10.95, 9.83], [13.68, 14.79, 12.56], [10.43, 3.36, 10.66], [2.55, 11.81, 0.56], [5.03, 6.19, 8.2], [14.76, 3.01, 11.58], [13.73, 12.81, 2.49], [3.75, 1.64, 2.15], [12.91, 14.39, 6.03], [1.61, 14.5, 4.9], [1.97, 8.39, 14.25], [0.64, 0.11, 8.92], [12.28, 5.09, 4.33], [3.49, 9.36, 7.71], [11.21, 7.14, 0.82], [9.95, 1.51, 7.07], [11.15, 5.88, 11.48], [5.26, 4.85, 0.89], [11.55, 1.65, 3.19], [15.0, 10.69, 5.91], [8.09, 8.38, 12.07], [0.84, 6.85, 10.35], [3.11, 4.7, 13.22], [9.28, 13.68, 3.94], [5.24, 7.15, 10.92], [4.65, 14.81, 10.07], [10.4, 10.85, 0.54], [4.79, 8.51, 14.55], [8.72, 5.12, 6.3], [10.71, 10.74, 5.38], [0.23, 13.92, 14.49], [8.49, 0.46, 11.99], [11.67, 2.32, 13.31], [7.18, 2.01, 3.92], [3.42, 8.62, 3.16], [10.77, 12.56, 11.13], [6.54, 11.37, 2.34], [3.67, 0.6, 6.43], [7.24, 13.44, 6.74], [10.64, 11.71, 8.22], [0.56, 1.91, 14.85], [10.76, 9.56, 11.93], [14.2, 10.33, 13.21], [13.14, 8.11, 8.91], [6.86, 9.17, 5.43], [9.38, 4.26, 1.14], [0.4, 6.8, 5.93], [11.8, 15.08, 10.02]]}}, "density": {"method": "The volume that VASP's r²SCAN+rVV10 gave after the learned potential's quench.", "known_error": "It was about 4% under the measured density in 32 chalcogenide glasses and films.", "g_per_cm3": 5.39}, "thermal_conductivity": {"method": "Calculated by the harmonic theory of Allen and Feldman, in r²SCAN+rVV10 without spin, by our plane-wave PAW DFT code. That relaxed the cell's atoms again at its volume, to 0.003 eV/Å, and found its force constants by perturbation theory, at 300 eV and Γ. They were interpolated to 4×4×4 wavevectors, with the long-ranged forces of the Born charges. A mode's diffusivity sums its couplings to the others by the heat flux, and we gave that sum's delta function a Gaussian's standard deviation of 0.28 meV, which is four spacings of the lower half of the modes. The modes have Bose–Einstein statistics, and the structure is frozen at every temperature. Anharmonicity, the long free paths of sound waves, any electrons' heat and a film's interfaces are left out.", "known_error": "It usually reads low, and it failed its check on changes. For about 35 chalcogenide glasses and films at room temperature, it gave a median of about 0.75 of the measured value, and 0.6 to 1.15 for eight in ten. Most bulk selenides read about 0.7, as did Ge₂Sb₂Te₅, the best-measured film, while one laboratory's films and two Te-rich glasses mostly read high. It followed the changes among bulk Ge–Ga–Se glasses, but among like tellurides it did worse than assuming none. Other temperatures are unchecked, and many such glasses soften or crystallise below 600 K.", "at_300_k_w_per_m_k": 0.12, "along_x_y_and_z_at_300_k_w_per_m_k": [0.0951, 0.13, 0.134], "by_temperature_w_per_m_k": {"100 K": 0.113, "150 K": 0.117, "200 K": 0.119, "250 K": 0.119, "300 K": 0.12, "400 K": 0.12, "500 K": 0.12, "600 K": 0.12}}, "dielectric_response": {"method": "Perturbation theory in r²SCAN+rVV10 by our DFT code, on one shifted k-point, with the ions' part from the harmonic modes at Γ. One soft mode can dominate that part in a cell.", "known_error": "These weren't checked against measurements, and defect levels in a quenched cell's gap can inflate them. In 99 chalcogenide cells the electronic constant was a median 6% above that of a method in VASP, and the static one 9%. In this cell, the program warned that the k-points may be too few for this response.", "electronic_dielectric_constant": 14.2, "static_dielectric_constant": 26.6, "mean_born_charges_e": {"Ge": 2.03, "In": 2.83, "Te": -0.87}}, "run_times": ["r²SCAN+rVV10 relaxation, perturbation theory with a field and Allen–Feldman sums in our DFT code (102 atoms): 3,167 s on 16 vCPUs (AMD EPYC)."]}